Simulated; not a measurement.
{"formula": "Co(CH4N2S)2(SCN)2", "space_group": "P-1", "property": "band gap", "method": {"name": "HSE06, without phonons or spin–orbit coupling", "program": "dft", "known_error": "In our tests on 44 magnetic insulators of 3d metals, HSE06 missed the measured gap, mostly an edge of absorption, by 0.7 eV on average, and was usually too wide."}, "notes": ["Whether the gap is direct is judged in the zone of the magnetic cell, which is twice as large as the crystal's primitive cell and folds its bands.", "HSE06 can open a false gap in a magnetic chalcogenide, pnictide or intermetallic compound of V, Cr, Fe, Co or Ni that is really a metal, or make a real gap far too wide: in one of our tests three times the measured one.", "Excitations within a partly filled d shell can absorb light far below this gap.", "The remaining notes are on the crystal's structure and ground state.", "r²SCAN+rVV10 can choose the wrong magnetic order, or give one to a crystal that really has none."], "values": {"band_gap_eV": 3.37, "gap_type": "direct", "least_direct_gap_eV": 3.37}, "structure": {"cell": {"a": 3.785, "b": 7.47, "c": 10.063, "alpha": 92.1, "beta": 98.39, "gamma": 105.64}, "sites": [["Co", "1a", 0, 0, 0], ["C", "2i", 0.0587, 0.1799, 0.2902], ["C", "2i", 0.4744, 0.7036, 0.1946], ["N", "2i", 0.0954, 0.099, 0.1926], ["N", "2i", 0.4174, 0.4496, 0.7901], ["N", "2i", 0.4386, 0.8031, 0.3003], ["H", "2i", 0.3649, 0.4969, 0.6981], ["H", "2i", 0.3603, 0.9213, 0.2857], ["H", "2i", 0.4026, 0.5298, 0.8717], ["H", "2i", 0.5185, 0.7724, 0.3957], ["S", "2i", 0.0092, 0.2908, 0.424], ["S", "2i", 0.383, 0.7713, 0.0328]], "relaxed_in": "r²SCAN+rVV10", "starting_structure": "a measured one from the Crystallography Open Database"}, "ground_state": {"method": "r²SCAN+rVV10", "program": "dft", "energy_above_hull_meV_per_atom": 109, "band_gap_eV": 1.37, "magnetic_order": "antiferromagnetic"}, "run_times": {"this_property": ["HSE06 single point with band energies (46 atoms, 18 k-points, bands at 8 k-points, spin-polarised): 83 s on 32 vCPUs (AMD EPYC)."]}}